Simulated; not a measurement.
{"formula": "MnCuZnGa", "space_group": "F-43m", "property": "optical response and colour of a metal", "method": {"name": "r²SCAN", "program": "dft", "known_error": "In our tests on 21 metals, its reflectance near 633 nm missed the measured one by 4 percentage points in the median, but by 19 to 28 in copper, TiN and AuAl₂, and in an earlier test by 38 in VN."}, "notes": ["The spectrum is that of independent particles, without local fields or spin–orbit coupling. The free electrons' damping isn't calculated, but taken as 0.1 eV. The transitions between bands are smeared by 0.1 eV, and their lifetimes, which would smooth peaks and dips, are left out.", "A reflectance is a flat surface's at normal incidence, and the colour is that of its mirror reflection in daylight. They and ε are means over polarisations. The film is free-standing and has that mean ε, and the sunlight is AM1.5G. The sphere is far smaller than the wavelength, and a value for a range is a mean over photon energy.", "r²SCAN puts the filled d bands of Cu too high, so any transitions from them begin too low, in a true metal by some tenths of an eV. These are the figures of the magnetic order that is given, and can change much with that order. The plasma energy and colour can be far off if the moments are false.", "The lowest plasmon is taken as the first energy at which ε₁ rises through zero with an ε₂ under 2, or under 5 if that zero is sharp. The strongest peak of energy loss can lie far higher. Over 8 eV ε₁ often grazes zero, so the plasmon can be many eV wide, and another zero could have counted. Its energy hasn't been tested against measurement.", "The remaining notes are on the crystal's structure and ground state.", "r²SCAN can give a metal moments that are too large, or that the real one lacks, and can choose the wrong order."], "values": {"unscreened_plasma_energy_of_free_electrons_eV": 6.88, "lowest_plasmon_eV": 14.16, "interband_onset_eV": null, "reflectance_percent": {"450 nm": 46, "550 nm": 50, "633 nm": 49, "650 nm": 48}, "permittivity_at_633_nm": {"ε1": 0.09, "ε2": 15}, "interband_ε2": {"0.5 eV": 28, "0.75 eV": 17, "1 eV": 12, "1.25 eV": 10, "1.5 eV": 11, "2 eV": 14, "3 eV": 11, "5 eV": 9.5}, "colour_CIELAB": {"L*": 76, "a*": -3, "b*": 4, "C*": 5}, "sunlight_absorbed_by_an_opaque_piece_percent": 38, "daylight_through_a_10_nm_film_percent": 29, "absorption_of_a_small_sphere_in_water_um2_per_um3": {"400 to 700 nm": 19, "700 to 1350 nm": 7.7}, "mean_interband_ε2_from_800_to_2500_nm": 14}, "structure": {"cell": {"a": 6.002}, "sites": [["Mn", "4a", 0, 0, 0], ["Cu", "4b", 0.5, 0.5, 0.5], ["Zn", "4c", 0.25, 0.25, 0.25], ["Ga", "4d", 0.75, 0.75, 0.75]], "relaxed_in": "r²SCAN", "starting_structure": "a calculated one from the Open Quantum Materials Database"}, "ground_state": {"method": "r²SCAN", "program": "dft", "energy_above_hull_meV_per_atom": 82, "magnetic_order": "ferromagnetic"}, "notes_on_the_results": {"notes": ["The mean ε₁ first rises through zero at 1.90 eV, but with an ε₂ of 14 that is too damped to count as a plasmon. The lowest zero that is sharp, or has little loss, is the plasmon at 14.16 eV.", "Up to 8 eV, the mean ε₂ of the transitions between bands has local peaks of 15 at 2.2 eV and 17 at 3.9 eV. It is already over 1 at 0.3 eV, the lowest energy that is looked at, so no onset is given. A clear window, in which it stays under 1 just above the plasmon, is looked for only where the plasmon lies under 5 eV.", "Between 0.5 and 5 eV, a small sphere of it in water absorbs with its most prominent peak at 2.96 eV, where its cross-section for each volume is 25 μm² per μm³ and ε is 0.81 + 11i. By 5 eV that cross-section has risen further, to 56. The sphere's plasmon needs ε₁ near −3.5 and a small ε₂."]}, "run_times": {"this_property": ["r²SCAN single point with independent-particle optics (4 atoms, 16×16×16 k-mesh, 55 bands, k·p interpolation between the k-points, spin-polarised): 2.1 min on 4 vCPUs (Intel Xeon)."]}}